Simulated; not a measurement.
{"formula": "LaNi2", "space_group": "P6/mmm", "property": "magnetic ground state among collinear orders", "method": {"name": "r²SCAN", "program": "dft", "known_error": "On metals of V to Ni other than oxides and halides in our tests, it told rightly whether a magnet has a net moment or is an antiferromagnet in 82 of 96, made strong magnets' net moments 14% too large on average, and gave moments to 13 of 22 that have no magnetic order. Its competing phases and elements may have used any of our builds. Put on one zero, their energies agreed within 0.13 meV per atom in nine of ten, but about one magnetic run in fifty ended in another state."}, "notes": ["The moments are spins alone, and a site's is that within a sphere whose radius is about 0.4 of its atom's shortest bond.", "Plain r²SCAN's moments in the antiferromagnetic metals that we tested were about right where the measured ones are large, but 1 to 2 μB too high where those are about 2 μB or less. Plain r²SCAN also gives moments, small or large, to many metals that have no magnetic order."], "caution": "Some of these results are doubtful; see the notes after them.", "values": {"magnetic_order": "antiferromagnetic", "kind_of_order_is_decided_in_this_method": true, "net_moment_μB_per_formula_unit": 0.0, "site_moments_μB": {"Ni": [0.42, -0.42]}, "list_of_orders": [{"order": "the ground state's order (spins opposed in 1/4 of the Ni–Ni pairs at 4.05 Å)", "energy_meV_per_magnetic_atom": -5.4}, {"order": "parallel spins", "energy_meV_per_magnetic_atom": 0}, {"order": "no moments", "energy_meV_per_magnetic_atom": 12.7}]}, "structure": {"cell": {"a": 4.043, "c": 4.057}, "sites": [["La", "1a", 0, 0, 0], ["Ni", "2d", "1/3", "2/3", 0.5]], "relaxed_in": "r²SCAN", "starting_structure": "a calculated one from the Alexandria database"}, "ground_state": {"method": "r²SCAN", "program": "dft", "energy_above_hull_meV_per_atom": 13}, "notes_on_the_results": {"notes": ["By their coarse meshes of k-points, the list's energies can be several meV off.", "Spins are parallel out to 2.33 Å, and opposed in 1/4 of the Ni–Ni pairs at 4.05 Å and in 2/3 at 4.68 Å. The spins form alternating (001) layers, 4.1 Å apart. DFT often gives a metal weak moments that the real one lacks, so this one's may not be real.", "This is the lowest state found from ten collinear starts. The list's distances and energies, per Ni, are from rougher runs with fewer k-points, on the structure relaxed from parallel spins. With the full k-points, and relaxed only where that promised a gain, this state lies 5.8 meV per Ni below parallel spins. Relaxing this order promised next to no gain, so its structure is the one to which the parallel start relaxed."]}}